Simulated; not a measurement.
{"formula": "CaMgGe", "space_group": "Pnma", "property": "point defect", "of": {"defect": "interstitial Ge"}, "method": {"name": "HSE06 supercell at one k-point, with the atoms held where r²SCAN left them after a search in PBEsol, and corrected for its size", "program": "VASP 6.6.1, with our DFT code for the band gap and the permittivities, and pydefect 0.10.1 for the correction", "known_error": "This sort of defect wasn't checked systematically, but donors' levels deeper than 0.1 eV were 0.3 eV from measured ones on average, and anion vacancies' 0.5 eV."}, "notes": ["Charges from +4 to 0 were calculated, in a supercell of 48 atoms whose images lie 11.2 Å apart. There, at one mean-value k-point, away from Γ, VASP relaxed 19 defect structures with PBEsol, and then, with r²SCAN, the best at each charge that the defect held. A relaxation stops, often at its first step in the second functional, once it is predicted to gain under 4 meV more in the first or 8 meV in the second, and that gain is counted. One that runs out of steps may have up to 50 meV left. The size correction (after Kumagai and Oba) uses a static permittivity of 24 to 28 by axis, from our DFT code's perturbation theory with r²SCAN. That functional gives this crystal a direct gap of only 0.28 eV, so the permittivity is a rough one, from a coarse k-mesh that avoids the points of high symmetry.", "Only its likeliest places were calculated, so a lower one may have been missed. Only the nearest neighbours are listed, so longer bonds may be left out."], "caution": "Some of these results are doubtful; see the notes after them.", "values": {"host_band_gap_eV": 0.29, "stable_charges": [0], "further_charges_may_be_stable": true, "transition_levels": []}, "structure": {"cell": {"a": 7.5, "b": 4.439, "c": 8.33}, "sites": [["Ca", "4c", 0.0197, 0.25, 0.1805], ["Mg", "4c", 0.1428, 0.25, 0.5634], ["Ge", "4c", 0.2691, 0.25, 0.8856]], "relaxed_in": "r²SCAN", "starting_structure": "a calculated one from the Materials Project"}, "ground_state": {"method": "r²SCAN", "program": "our DFT code", "energy_above_hull_meV_per_atom": 0, "magnetic_order": "none"}, "notes_on_the_results": {"notes": ["VASP then ran HSE06 on three of the defect's structures and on the perfect cell, with the atoms held. Those are the states that were stable in r²SCAN or might become so, and the hybrid hasn't tested any other charge. The valence-band top is the perfect cell's highest level, moved by r²SCAN's step from its k-point to the true top, and the gap of 0.3 eV is HSE06's by our DFT code.", "The defect is neutral at every Fermi level, with no level found in the gap. No positive state was found to be stable in the gap (though the crossing (+1/0) lies only 0.08 eV inside the valence band). No negative state was found to be stable in the gap.", "Counting from the valence-band top, the study from r²SCAN's energies, in the same gap, has no level in the gap.", "At a charge of 0, it has 2 Ge at 2.48 to 2.59 Å, 2 Mg at 2.62 to 2.65 Å and 3 Ca at 2.64 to 2.94 Å, and one Ca atom has moved 0.7 Å away from it.", "No run was made at a negative charge, since the search stops where PBEsol shows no level of the defect's own for more electrons, so such a state isn't ruled out.", "The remaining notes are on the crystal's structure and ground state.", "Learned potentials relaxed some other structures of this formula and put them higher, and DFT didn't calculate them, so one may still be lower.", "In r²SCAN, a gap as narrow as this crystal's is often half the real one, or less."]}, "run_times": {"this_property": ["Our DFT code, r²SCAN single point (12 atoms, 45 k-points): 7 s on 4 vCPUs (AMD EPYC).", "Our DFT code, HSE06 single point with band energies, 2 runs (12 atoms, 54 k-points, bands at 4 k-points): 96 s to 2.0 min each on 16 vCPUs (AMD EPYC).", "Our DFT code, r²SCAN single point with band energies (12 atoms, 72 k-points, bands at 4 k-points): 12 s on 4 vCPUs (AMD EPYC).", "Our DFT code, r²SCAN DFPT permittivity and Born charges with their ground state (12 atoms, 45 k-points): 3.3 min on 16 vCPUs (AMD EPYC).", "Our DFT code, r²SCAN DFPT Γ-point phonons with their ground state (12 atoms, 45 k-points): 9.2 min on 16 vCPUs (AMD EPYC).", "pydefect, finite-size charge corrections, 17 runs: 2 to 3 s each on 4 vCPUs, summing to 35 s.", "Its runs, timed or not, include those on the perfect crystal, and the semilocal search for the defect's structures."]}}